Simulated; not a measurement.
{"formula": "Ag2TeSe2S", "space_group": "Cmc2_1", "property": "Bader charges", "method": {"name": "r²SCAN+rVV10, with Bader's analysis of the density", "program": "our DFT code", "known_error": "In our tests on over 100 crystals, our DFT code's and VASP's mean charges of an element differed by 0.01 e in the median, and by about 0.3 e at most, in perchlorates, where our DFT code's match a calculation with all the electrons."}, "notes": ["A Bader charge is not an oxidation state: in a salt it's usually smaller, and in an alloy it also counts how the atoms share the space.", "Our own script averages the atoms' charges, and gives any maximum of the density on a bond between two like atoms of a non-metal or metalloid to those atoms.", "The values leave out spin–orbit coupling.", "The remaining notes are on the crystal's structure and ground state.", "r²SCAN+rVV10 puts Cu's and Ag's filled d levels too high, so such a compound's gap is typically 0.6 to 1.1 eV too narrow, and can close."], "caution": "The crystal's structure or ground state is in some doubt; see the notes after the results.", "values": {"mean_charges_e": {"Ag": 0.36, "Te": 0.89, "Se": -0.46, "S": -0.68}, "mean_basin_volumes_Å3": {"Ag": 22.6, "Te": 29.7, "Se": 30.0, "S": 28.7}}, "structure": {"cell": {"a": 11.324, "b": 8.804, "c": 6.571}, "sites": [["Ag", "8b", 0.1424, 0.1488, 0], ["Te", "4a", 0, 0.2918, 0.4685], ["Se", "8b", 0.1824, 0.1361, 0.3963], ["S", "4a", 0, 0.3232, 0.8306]], "relaxed_in": "r²SCAN+rVV10", "starting_structure": "a calculated one from the Alexandria database"}, "ground_state": {"method": "r²SCAN+rVV10", "program": "our DFT code", "energy_above_hull_meV_per_atom": 63, "magnetic_order": "none"}, "notes_on_the_results": {"notes": ["The remaining notes are on the crystal's structure and ground state.", "Another structure of this formula, one from OQMD in space group Cc, lies 60 meV per atom below the crystal."]}, "run_times": {"this_property": ["Our DFT code, r²SCAN+rVV10 single point with Bader charges (12 atoms, 144 k-points): 52 s on 4 vCPUs (AMD EPYC)."]}}